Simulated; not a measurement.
{"formula": "CaS", "space_group": "Fm-3m", "property": "relaxed structure and ground state", "method": {"name": "MS2", "program": "VASP 6.6.1", "in_general": "The crystal is relaxed with density functional theory in VASP, a plane-wave PAW code, using MS2, a meta-GGA functional, with spin. DFT starts from a learned potential's guess (PET-MAD or PET-OMat) where that lies near the starting structure, and from the starting structure too where the guess goes far. A few collinear magnetic orders are tried wherever a moment survives, and the relaxation keeps the starting symmetry unless such an order lowers it. All this is at 0 K, for perfectly ordered crystals, without zero-point energy, spin–orbit coupling, a Hubbard U or long-range dispersion forces. VASP gives the energies, forces and stresses, and our own optimiser moves the atoms and the cell, with the stress corrected for the finite cutoff. In our tests, runs on one structure settled in states up to 0.17 eV per atom apart, and volumes were up to 8% too small."}, "structure": {"cell": {"a": 5.688}, "sites": [["Ca", "4a", 0, 0, 0], ["S", "4b", 0.5, 0.5, 0.5]], "relaxed_in": "MS2", "starting_structure": "a measured one from the Crystallography Open Database", "before_relaxation": {"space_group": "Fm-3m", "cell": {"a": 5.69}, "sites": [["Ca", "4a", 0, 0, 0], ["S", "4b", 0.5, 0.5, 0.5]]}}, "values": {"volume_Å3_per_atom": 23.01, "density_g_per_cm3": 2.6, "formation_energy_eV_per_atom": -2.34, "band_gap_eV": 2.85, "least_direct_gap_eV": 3.67, "magnetic_order": "none"}, "measured": ["Measured at an unlisted temperature: a = 5.690 Å (Wyckoff, Crystal Structures, volume 1, 1963; COD 9008606). The relaxed volume is 0.1% smaller."], "notes_on_the_results": {"notes": ["Relaxed CaS: space group Fm-3m, 2 atoms in the primitive cell, 23.01 Å³ per atom, 2.60 g/cm³", "Neighbours: Ca has 6 S at 2.84 Å [CaS₆ octahedron]. S has 6 Ca at 2.84 Å.", "Formation energy: −2.340 eV per atom, from fcc Ca (space group Fm-3m) and orthorhombic S₈ (space group Fddd).", "Magnetism: no moments survive from a start with parallel spins.", "Band gap (MS2): 2.85 eV, indirect, from Γ to X. The least direct gap is 3.67 eV, at X."]}, "run_times": {"this_calculation": ["VASP, MS2 single point, 2 runs (2 atoms): 10 s (432 k-points) and 18 s (5×5×5 k-mesh, spin-polarised, light settings) on 4 vCPUs (Intel Xeon).", "The learned potential PET-OMat, finite-difference Hessian to precondition DFT's relaxation (2 atoms): 13 s on 4 vCPUs (AMD EPYC).", "VASP, MS2 relaxation (2 atoms, 5×5×5 k-mesh, 3 steps): 25 s on 4 vCPUs (Intel Xeon).", "VASP, MS2 single point with band energies (2 atoms, 6×6×6 k-mesh, bands at 56 k-points): 33 s on 4 vCPUs (AMD EPYC).", "Together these used 6.6 vCPU-minutes."]}}